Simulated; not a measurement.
{"formula": "LiPbP", "space_group": "R-3m", "property": "orbital make-up of the electronic states", "method": {"name": "r²SCAN+rVV10, with Löwdin's projections of the states", "program": "our DFT code", "known_error": "In our tests on 61 crystals, our DFT code and VASP agreed within 0.05 eV on a centre and 1 point on a share nine times in ten, but another choice of orbitals often changes a share by 10 to 60% of itself, and typically moves a centre by 0.1 eV, or by 0.3 for an early metal's d and 0.7 for a metal's p."}, "notes": ["Our DFT code projects the states on free atoms' orbitals, made orthogonal by Löwdin's method, and our own script averages over energy, so counts and shares are approximate.", "A shell's centre is the mean energy of the middle 80% of its filled states, over all its element's atoms, and its marks are the means around their 10% and 90% points. Its count includes its share of the bonds, so a formally empty shell has one too.", "Energies are from the valence-band top, and states are counted down to −17 eV. A shell may have gaps between its marks, so its centre is a mean and needn't be a level. Weight in a distant band can pull a mark far out, and the centre too.", "The shares of the highest filled and the lowest empty state are means over any states that are degenerate with them. Those within 0.3 eV can differ, since a flatter band nearby can outweigh that state.", "The rest of the states lies in shells that aren't named, such as most elements' outer s, or in no orbital, as between the atoms. Most metals' empty p shells aren't projected on, so their neighbours' counts and shares take in part of that weight.", "These states are calculated without spin–orbit coupling, which would split Pb 6p.", "The remaining notes are on the crystal's structure and ground state.", "Without spin–orbit coupling, the gap in r²SCAN+rVV10 of a compound of Pb, Bi or Po can be far wider than the real one, as it is in PbTe and Bi₂Te₃."], "structure": {"cell": {"a": 4.13, "c": 27.668}, "sites": [["Li", "6c", 0, 0, 0.1962], ["Pb", "6c", 0, 0, 0.3847], ["P", "6c", 0, 0, 0.1034]], "relaxed_in": "r²SCAN+rVV10", "starting_structure": "a guess, made by putting other elements into another crystal's structure, and relaxing or resizing it with learned potentials"}, "values": {"filled_shells": {"Pb 6s": {"electrons_per_atom": 1.8, "centre_eV": -8.51, "lower_mark_eV": -11.7, "upper_mark_eV": -3.2}, "Pb 6p": {"electrons_per_atom": 2.0, "centre_eV": null, "lower_mark_eV": null, "upper_mark_eV": -1.9}, "P 3p": {"electrons_per_atom": 4.1, "centre_eV": -2.88, "lower_mark_eV": -5.9, "upper_mark_eV": -1.4}}, "shares_within_0.3_eV_of_the_valence_band_top_percent": {"P 3p": 73, "Pb 6s": 16, "Pb 6p": 5, "the rest": 5}, "shares_within_0.3_eV_of_the_conduction_band_bottom_percent": {"Pb 6p": 42, "P 3p": 22, "Pb 6s": 8, "the rest": 28}, "shares_of_the_highest_filled_state_percent": {"P 3p": 78, "Pb 6s": 16, "the rest": 7}, "shares_of_the_lowest_empty_state_percent": {"Pb 6p": 43, "P 3p": 17, "Pb 6s": 9, "the rest": 31}}, "ground_state": {"method": "r²SCAN+rVV10", "program": "our DFT code", "energy_above_hull_meV_per_atom": 0, "magnetic_order": "none"}, "notes_on_the_results": {"notes": ["Part of Pb 6p lies far down, among the s bands, which pull its lower mark down to −10.2 eV, and can pull its centre too, which comes out at −3.95 eV, so neither is given as a value."]}, "run_times": {"this_property": ["Our DFT code, r²SCAN+rVV10 single point with density of states (6 atoms, 8×8×8 k-mesh, 16×16×16 k-mesh for the density of states): 21 s on 16 vCPUs (Intel Xeon)."]}}